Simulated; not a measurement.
{"formula": "C24H40N2O12", "space_group": "P-1", "property": "Bader charges", "method": {"name": "r²SCAN+rVV10, with Bader's analysis of the density", "program": "our DFT code", "known_error": "In our tests on over 100 crystals, our DFT code's and VASP's mean charges of an element differed by 0.01 e in the median, and by about 0.3 e at most, in perchlorates, where our DFT code's match a calculation with all the electrons."}, "notes": ["Sites are numbered by element in the order of the structure's list, and are given only where an element's atoms differ by 0.05 e or more.", "A Bader charge is not an oxidation state: in a salt it's usually smaller, and in an alloy it also counts how the atoms share the space.", "Our own script averages the atoms' charges, and gives any maximum of the density on a bond between two like atoms of a non-metal or metalloid to those atoms.", "The remaining notes are on the crystal's structure and ground state.", "In a crystal of molecules, the gap in r²SCAN+rVV10 was typically 35 to 45% narrower than by G₀W₀ in our tests."], "structure": {"cell": {"a": 7.496, "b": 8.263, "c": 11.303, "alpha": 105.77, "beta": 97.81, "gamma": 101.9}, "sites": [["C", "2i", 0.0085, 0.1572, 0.4168], ["C", "2i", 0.0504, 0.999, 0.6975], ["C", "2i", 0.0605, 0.5755, 0.0326], ["C", "2i", 0.0736, 0.6642, 0.4002], ["C", "2i", 0.1062, 0.4444, 0.6316], ["C", "2i", 0.1206, 0.8096, 0.5066], ["C", "2i", 0.124, 0.7149, 0.9762], ["C", "2i", 0.1866, 0.2673, 0.4506], ["C", "2i", 0.2373, 0.4099, 0.559], ["C", "2i", 0.2585, 0.1284, 0.911], ["C", "2i", 0.3373, 0.2985, 0.8883], ["C", "2i", 0.4206, 0.9198, 0.4679], ["H", "2i", 0.0676, -0.0197, 0.2586], ["H", "2i", 0.1115, 0.1145, 0.6736], ["H", "2i", 0.1232, 0.5986, 0.1301], ["H", "2i", 0.1357, 0.8703, 0.8211], ["H", "2i", 0.1418, 0.5581, 0.7141], ["H", "2i", 0.1413, 0.1363, 0.9581], ["H", "2i", 0.1761, 0.6326, 0.345], ["H", "2i", 0.2256, 0.3726, 0.1831], ["H", "2i", 0.2342, 0.3356, 0.8302], ["H", "2i", 0.2856, 0.2402, 0.391], ["H", "2i", 0.309, 0.9521, 0.7575], ["H", "2i", 0.3646, 0.097, 0.9706], ["H", "2i", 0.377, 0.4945, 0.5857], ["H", "2i", 0.3612, 0.9217, 0.3743], ["H", "2i", 0.3846, 0.0235, 0.1553], ["H", "2i", 0.3786, 0.3988, 0.9803], ["H", "2i", 0.4135, 0.514, 0.205], ["H", "2i", 0.4191, 0.7482, 0.1228], ["H", "2i", 0.4399, 0.2231, 0.222], ["H", "2i", 0.4694, 0.8017, 0.4584], ["O", "2i", 0.0204, 0.7223, 0.881], ["O", "2i", 0.2821, 0.8176, 0.0277], ["O", "2i", 0.2876, 0.9288, 0.5462], ["O", "2i", 0.358, 0.4063, 0.2215], ["O", "2i", 0.4631, 0.1131, 0.2291], ["O", "2i", 0.4889, 0.2893, 0.826], ["N", "2i", 0.1943, 0.978, 0.7938]], "relaxed_in": "r²SCAN+rVV10", "starting_structure": "a measured one from the Crystallography Open Database"}, "values": {"mean_charges_e": {"C": 0.3, "H": 0.25, "O": -1.24, "N": -1.12}, "charges_of_unlike_sites_e": {"C1": -0.01, "C2": 0.29, "C3": -0.06, "C4": -0.03, "C5": -0.04, "C6": 0.5, "C7": 1.73, "C8": -0.03, "C9": -0.03, "C10": 0.28, "C11": 0.53, "C12": 0.5, "H1": 0.05, "H2": 0.08, "H3": 0.07, "H4": 0.52, "H5": 0.06, "H6": 0.06, "H7": 0.06, "H8": 0.62, "H9": 0.04, "H10": 0.08, "H11": 0.51, "H12": 0.09, "H13": 0.07, "H14": 0.05, "H15": 0.61, "H16": 0.03, "H17": 0.63, "H18": 0.63, "H19": 0.63, "H20": 0.05, "O1": -1.27, "O2": -1.27, "O3": -1.17, "O4": -1.27, "O5": -1.25, "O6": -1.19}, "mean_basin_volumes_Å3": {"C": 9.1, "H": 4.8, "O": 17.2, "N": 10.5}}, "ground_state": {"method": "r²SCAN+rVV10", "program": "our DFT code", "energy_above_hull_meV_per_atom": 150, "magnetic_order": "none"}, "notes_on_the_results": {"notes": ["The remaining notes are on the crystal's structure and ground state.", "Its volume ends 7% smaller than in the measured structure from which it began. The calculation leaves out thermal and zero-point expansion."]}, "run_times": {"this_property": ["Our DFT code, r²SCAN+rVV10 single point with Bader charges (78 atoms, 75 k-points): 1.8 min on 16 vCPUs (AMD EPYC)."]}}